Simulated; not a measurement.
{"formula": "La3YS6", "space_group": "R-3", "property": "spin–orbit splittings at the band edges", "method": {"name": "r²SCAN with spin–orbit coupling", "program": "dft", "known_error": "In our tests on 11 semiconductors with no atom heavier than tellurium, r²SCAN's split-off energies were typically 5% under the measured ones (in Carrier and Wei, arXiv:cond-mat/0403409), while its gaps are usually too narrow, and its spin splittings have had only one test against measurement (Sakano et al., arXiv:1205.3005)."}, "notes": ["The bands, and so the gap, were made self-consistent with spin–orbit coupling, with no atom moved.", "The crystal has an inversion, which with time reversal keeps every level twofold, so no band's spins are split.", "The remaining notes are on the crystal's structure and ground state.", "The gap in r²SCAN+rVV10 is typically 20 to 30% too narrow, by our tests."], "values": {"r²SCAN_gap_without_the_coupling_eV": 3.11, "r²SCAN_gap_with_the_coupling_eV": 3.08, "valence_top_at": "Γ", "conduction_bottom_at": "Γ", "valence_spin_splitting_meV": 0, "valence_spin_splitting_coefficient_α_eV_Å": 0, "conduction_spin_splitting_meV": 0, "conduction_spin_splitting_coefficient_α_eV_Å": 0}, "structure": {"cell": {"a": 11.959, "c": 13.935}, "sites": [["La", "18f", 0.0475, 0.2698, 0.2012], ["Y", "3a", 0, 0, 0], ["Y", "3b", 0, 0, 0.5], ["S", "18f", 0.0242, 0.2083, 0.4003], ["S", "18f", 0.0308, 0.1909, 0.8807]], "relaxed_in": "r²SCAN+rVV10", "starting_structure": "a calculated one from the Alexandria database"}, "ground_state": {"method": "r²SCAN+rVV10", "program": "dft", "energy_above_hull_meV_per_atom": 64, "magnetic_order": "none"}, "notes_on_the_results": {"notes": ["Without the coupling, neither edge is a threefold level that lies clear of the other bands, so no split-off energy is given."]}, "run_times": {"this_property": ["r²SCAN single point (20 atoms, 3×3×3 k-mesh): 15 s on 4 vCPUs (AMD EPYC).", "r²SCAN single point (20 atoms, 81 k-points): 8 s on 16 vCPUs (AMD EPYC).", "r²SCAN single point with band energies (20 atoms, 3×3×3 k-mesh, bands at 34 k-points): 17 s on 16 vCPUs (AMD EPYC).", "r²SCAN single point with band energies (20 atoms, 3×3×3 k-mesh, bands at 4 k-points): 13 s on 4 vCPUs (AMD EPYC).", "r²SCAN+SOC single point with band energies (20 atoms, 3×3×3 k-mesh, with a search for the band edges over many further k-points): 29 s on 16 vCPUs (AMD EPYC).", "Together these used 16 vCPU-minutes."]}}